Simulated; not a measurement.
{"formula": "SrGe", "space_group": "Cmcm", "property": "core-level binding energy in X-ray photoemission", "of": {"line": "Sr 3d5/2"}, "method": {"name": "HSE06 without the valence electrons' spin–orbit coupling, with a core electron lifted to the Fermi level on one atom in a supercell of 32 atoms, and the valence electrons relaxed (ΔSCF)", "program": "dft", "known_error": "In our tests without moments, this calculation in HSE06 put 15 measured lines of elements past Ti too low by 0.4 to 2.8 eV, so only differences between one element's crystals should be set against measurements."}, "notes": ["The energies are the calculation's own, with no measured line to set their scale. In the supercell, the DFT code's search for a lower state of the electrons was off. Satellites, vibrations and surfaces are left out."], "caution": "The crystal's structure or ground state is in some doubt; see the notes after the results.", "structure": {"cell": {"a": 4.829, "b": 11.385, "c": 4.19}, "sites": [["Sr", "4c", 0, 0.1364, 0.25], ["Ge", "4c", 0, 0.4297, 0.25]], "relaxed_in": "r²SCAN", "starting_structure": "a measured one from the Crystallography Open Database"}, "values": {"binding_energy_from_the_fermi_level_eV": 132.41, "counted_from": "the Fermi level"}, "ground_state": {"method": "r²SCAN", "program": "dft", "energy_above_hull_meV_per_atom": 0, "magnetic_order": "none"}, "notes_on_the_results": {"notes": ["The same calculation in plain r²SCAN gives 133.82 eV. Part of that difference is the core's own, and alike in all of the element's crystals.", "The remaining notes are on the crystal's structure and ground state.", "Learned potentials relaxed some other structures of this formula and put them higher, and DFT didn't calculate them, so one may still be lower."]}, "run_times": {"this_property": ["HSE06 single point (4 atoms, 288 k-points): 19 s on 16 vCPUs (AMD EPYC).", "HSE06 ΔSCF core-level binding energy from a ground state and a spin-polarised core-hole run (32 atoms, 36 k-points): 24 min on 32 vCPUs (Intel Xeon).", "r²SCAN single point (4 atoms, 288 k-points): 7 s on 4 vCPUs (AMD EPYC).", "r²SCAN ΔSCF core-level binding energy from a ground state and a spin-polarised core-hole run (32 atoms, 36 k-points): 3.7 min on 16 vCPUs (AMD EPYC).", "Together these used 14 vCPU-hours."]}}